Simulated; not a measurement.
{"formula": "CaAl2SiO6", "space_group": "C2", "property": "band gap under pressure", "method": {"name": "r²SCAN, from cells of slightly less and more volume with the shape and atoms relaxed, at 0 K", "program": "dft", "known_error": "In our tests of r²SCAN on nine mostly stiff crystals without moments, the gap's dE/d ln V was on average 1.0 eV from the measured one and its dE/dP 7 meV per GPa, though a soft crystal's error per GPa can be many times that."}, "notes": ["The remaining notes are on the crystal's structure and ground state.", "The gap in r²SCAN is typically 20 to 30% too narrow, by our tests."], "values": {"gap_slope_with_pressure_meV_per_GPa": 52.2, "gap_slope_with_log_volume_eV": -7.72, "least_direct_gap_slope_with_log_volume_eV": -7.87, "hydrostatic_bulk_modulus_GPa": 148}, "structure": {"cell": {"a": 9.604, "b": 8.633, "c": 5.281, "beta": 105.93}, "sites": [["Ca", "2a", 0, 0, 0], ["Ca", "2b", 0, 0.3775, 0.5], ["Al", "2a", 0, 0.5996, 0], ["Al", "2b", 0, 0.7789, 0.5], ["Al", "4c", 0.2146, 0.2878, 0.0368], ["Si", "4c", 0.2091, 0.0931, 0.5323], ["O", "4c", 0.0959, 0.7712, 0.8627], ["O", "4c", 0.1134, 0.6071, 0.3825], ["O", "4c", 0.1283, 0.4597, 0.928], ["O", "4c", 0.1389, 0.9244, 0.4458], ["O", "4c", 0.1431, 0.2031, 0.2756], ["O", "4c", 0.1459, 0.1636, 0.7628]], "relaxed_in": "r²SCAN", "starting_structure": "a calculated one from the Open Quantum Materials Database"}, "ground_state": {"method": "r²SCAN", "program": "dft", "energy_above_hull_meV_per_atom": 21, "band_gap_eV": 5.5, "magnetic_order": "none"}, "notes_on_the_results": {"notes": ["With 2% less and more volume (steps of 0.02 in ln V), and the shape and atoms relaxed, the pressure changes by +3.11 and −2.80 GPa, which is a bulk modulus of 148 GPa. Each 1% of volume changes a by 0.36%, b by 0.35% and c by 0.37%, and the angles too.", "The r²SCAN gap changes by +156 meV when squeezed and by −153 meV when stretched, so dE/d ln V is −7.72 eV and dE/dP is 52.2 meV per GPa.", "The least direct gap changes by +160 meV when squeezed and by −155 meV when stretched, so its dE/d ln V is −7.87 eV and its dE/dP is 53.2 meV per GPa."]}, "run_times": {"this_property": ["r²SCAN relaxation in a fixed cell, 7 runs (20 atoms, 180 k-points): from 11 s (1 step) to 74 s (5 steps) on 16 vCPUs, summing to 4.1 min.", "r²SCAN single point with band energies, 3 runs (20 atoms, bands at 60 k-points): from 9 s (48 k-points) to 11 s (45 k-points) on 16 vCPUs (AMD EPYC), summing to 31 s.", "Together these used 74 vCPU-minutes."]}}